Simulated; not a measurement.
{"formula": "Ca4MgTe5", "space_group": "R-3m", "property": "dielectric response", "method": {"name": "r²SCAN perturbation theory for the field, and r²SCAN+rVV10 finite displacements for the vibrations, at 0 K", "program": "dft", "known_error": "In our tests against measurements, in r²SCAN, electronic permittivities of main-group and closed-shell compounds were typically 4% too high (65 crystals), and static ones under 20 were 4% off (85, mostly measured at room temperature)."}, "notes": ["The indices and the reflectance, at normal incidence, hold well below the gap and above the vibrations, and the polarisability is by Clausius and Mossotti's relation. A single permittivity is a mean over directions, and the single index and the reflectance follow from the mean electronic permittivity. The principal indices are listed lowest first, and the birefringence is their spread.", "Tensors have x along a and y in the plane of a and b, and a Born tensor is that of the atom at its site's listed position, with a row for each direction of the field. An element's sites are numbered in the structure's order.", "The listed frequencies are harmonic, at Γ and transverse, with each degenerate set given once. Stability away from Γ wasn't calculated.", "The values leave out spin–orbit coupling.", "The remaining notes are on the crystal's structure and ground state.", "The gap in r²SCAN+rVV10 is typically 20 to 30% too narrow, by our tests.", "With spin–orbit coupling a gap in r²SCAN+rVV10 is usually too narrow, so it needn't be nearer the real one than the gap without."], "values": {"static_permittivity": 12.9, "electronic_permittivity": 6.22, "ionic_permittivity": 6.7, "refractive_index": 2.49, "principal_refractive_indices": [2.492, 2.495, 2.495], "birefringence": 0.002, "reflectance_below_the_gap": 0.183, "electronic_polarisability_Å3_per_formula_unit": 46.6, "static_permittivity_tensor": [[13.1, 0, 0], [0, 13.1, 0], [0, 0, 12.5]], "electronic_permittivity_tensor": [[6.22, 0, 0], [0, 6.22, 0], [0, 0, 6.21]], "born_charges_e": [{"site": "Ca1", "mean": 2.38, "tensor": [[2.32, 0, 0], [0, 2.32, 0], [0, 0, 2.48]]}, {"site": "Ca2", "mean": 2.39, "tensor": [[2.36, 0, 0], [0, 2.36, 0], [0, 0, 2.46]]}, {"site": "Mg", "mean": 2.54, "tensor": [[2.71, 0, 0], [0, 2.71, 0], [0, 0, 2.21]]}, {"site": "Te1", "mean": -2.38, "tensor": [[-2.32, 0, 0], [0, -2.32, 0], [0, 0, -2.48]]}, {"site": "Te2", "mean": -2.38, "tensor": [[-2.33, 0, 0], [0, -2.33, 0], [0, 0, -2.47]]}, {"site": "Te3", "mean": -2.47, "tensor": [[-2.54, 0, 0], [0, -2.54, 0], [0, 0, -2.33]]}], "infrared_active_frequencies_cm-1": [49, 69, 85, 113, 141, 154, 163, 166, 229, 245], "permittivity_that_each_adds": [0.0, 0.01, 0.0, 0.01, 1.07, 1.13, 2.06, 2.42, 0.0, 0.01], "other_optical_frequencies_cm-1": [45, 71, 78, 115, 149, 160, 227, 232], "highest_polar_longitudinal_frequency_cm-1": 246}, "structure": {"cell": {"a": 4.426, "c": 54.367}, "sites": [["Ca", "6c", 0, 0, 0.2008], ["Ca", "6c", 0, 0, 0.3978], ["Mg", "3a", 0, 0, 0], ["Te", "3b", 0, 0, 0.5], ["Te", "6c", 0, 0, 0.0985], ["Te", "6c", 0, 0, 0.3036]], "relaxed_in": "r²SCAN+rVV10", "starting_structure": "a calculated one from the Alexandria database"}, "ground_state": {"method": "r²SCAN+rVV10", "program": "dft", "energy_above_hull_meV_per_atom": 18, "magnetic_order": "none"}, "notes_on_the_results": {"notes": ["Of the 6.70 that the ions add to the mean permittivity, 2.42 comes from the vibration at 166 cm⁻¹ (kinetic energy 77% Ca and 23% Te), 2.06 from that at 163 cm⁻¹ (63% Ca, 23% Te and 15% Mg) and 1.13 from that at 154 cm⁻¹ (78% Ca and 16% Te). The lowest vibration that adds 0.1 or more is at 141 cm⁻¹ (83% Mg), and adds 1.07. The polar vibrations' mean frequency, weighted by what each adds and taken over inverse squares, is 158 cm⁻¹.", "The lowest optical vibration's kinetic energy is 81% Te and 19% Ca, and the highest one's 78% Mg and 17% Ca.", "The structure's symmetry forbids piezoelectricity."]}, "run_times": {"this_property": ["r²SCAN+rVV10 finite-difference Γ-point phonons with their ground state (10 atoms, 64 k-points): 39 s on 16 vCPUs (AMD EPYC).", "r²SCAN DFPT permittivity and Born charges with their ground state (10 atoms, 64 k-points, further k-points of its own for the field's response): 26 s on 16 vCPUs (AMD EPYC).", "Together these used 17 vCPU-minutes."]}}